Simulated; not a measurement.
{"material": "amorphous SiO₂/largely crystalline HfO₂ with an oxide layer of 50% Pr and 50% W", "family": "dipole layers between amorphous silica and largely crystalline hafnia", "design": {"dopant": "Pr", "codopant": "W", "share": 50}, "added_cations_1e14_per_cm2": {"Pr": 3.63, "W": 3.63}, "method": "Learned potentials made this structure. NEP89 quenched the two films, and PET-MAD relaxed them, and then, with every mass set to 25 u, melted the middle of the stack at 5000 K, held it at 3200 K for 4.5 ps, cooled it to 1400 K in 9 ps and then to 100 K, and relaxed it. r²SCAN in our DFT code at 500 eV (PAW, Γ point, dipole correction) then relaxed it for up to 12 steps, towards 0.12 eV/Å. Atoms tagged 0 stayed where the potentials put them, and those tagged 2 moved as one body. The undoped stacks' and crystalline oxides' values were calculated beforehand in our DFT code, with the same PAW files. A threshold shift is the vacuum step of a blank, which is the same stack with a layer of HfO₂, less this stack's. The learned potential is poor for open 4f shells, so it melted La in place of Pr, and only the DFT relaxation tells the two apart. There Pr is trivalent, with its 4f electrons held in the core, so their levels are left out of the gap.", "check_against_measurements": "This method missed its check: for six elements, differences between mean shifts were 0.32 V off, where 0.25 was allowed and predicting no change gives 0.44. That supports a large change's direction, and not its size. The other quantities are unchecked. No measured shift was compared for Pr. No measured shift was compared for W.", "limits": "There is no silicon channel, gate metal or fixed charge, and the layer was put at the interface by hand. The potentials have no explicit long-range electrostatics. PET-MAD's energies favour large dipoles more than r²SCAN's do, so it probably exaggerates differences between layers. The slab's free faces can set its gap. The melt's height is fixed by an assumed volume for each oxide, which the added thickness mostly repeats.", "note": "This is one small glass. Its step scatters from glass to glass by 0.6 to 1.2 V, depending on the layer, so only the mean of many is a prediction. A state's shares are as our DFT code divides it among the atoms, and another division would give other shares.", "caution": "Some of these results are doubtful; see the notes after them.", "zero_of_the_shifts": "The blank only adds HfO₂ to HfO₂, which should shift nothing, yet its vacuum step lies 0.26 ± 0.05 V from that of the stack with no layer, for an unknown cause. So the zero of these shifts is unsure by about that much, and those from the blank were mostly more negative than the measured ones.", "threshold_shift_of_all_cells_V": {"mean": -0.408, "standard_error": 0.081, "cells": 127, "mean_from_the_stack_with_no_layer": -0.145}, "r2SCAN": {"vacuum_step_hafnia_less_silica_eV": -0.726, "slab_gap_eV": 2.43, "highest_filled_state_shares": {"Si": 0.0, "O": 0.95, "Hf": 0.05, "Pr": 0.0, "W": 0.0}, "lowest_empty_state_shares": {"Si": 0.02, "O": 0.4, "Hf": 0.02, "Pr": 0.0, "W": 0.56}, "threshold_shift_V": -1.126, "largest_force_left_eV_per_angstrom": 0.617, "dopants": {"Pr": {"effective_coordination_number": 5.89, "oxygen_bond_angstrom": 2.45, "share_of_its_oxygens_on_Si": 0.29, "share_of_its_oxygens_on_Hf": 0.67}, "W": {"effective_coordination_number": 4.79, "oxygen_bond_angstrom": 1.849, "share_of_its_oxygens_on_Si": 0.11, "share_of_its_oxygens_on_Hf": 0.74}}, "Si_O_Si_bridges": 43, "oxygens_on_one_Si": 11, "O_O_bonds": 0}, "structure_from_the_learned_potentials": {"cell_angstrom": [10.5, 10.5, 30.0], "elements": "Si Si Si O O O O O Si O O O O O O O O O Si O Si O O O Si O O O O O Si O Si O O Si Si O Si Si Si O O O Si O O O Si O O Si O Si Si O O O O O O O O Si O O O Si Si O Si Si Hf O O Hf Hf O Hf O O O O O O Hf O Hf O Hf Hf O O Hf Hf O O O O Hf O O Hf O O O O Hf Hf Hf O Hf O O O O O Hf O O O O O Hf O Hf Hf O Hf O O O Hf O Hf O O O O O Hf O O O Pr O O O O O O O O Pr O O O O W W O O O O W Pr W Pr O O", "tags": "10100011001001011011010010101011010110001111011001101101000110010101100012212221222112122222121212221112112111221111212111212122111122222121112111111111111111111111111111", "positions_angstrom": [[4.128, 5.28, 11.871], [5.356, 6.507, 5.861], [5.539, 1.567, 9.2], [4.18, 5.397, 5.7], [1.628, 4.806, 5.628], [1.114, 8.47, 7.795], [8.6, 3.315, 11.704], [4.666, 7.699, 19.664], [8.049, 5.33, 6.072], [6.78, 2.412, 8.525], [6.344, 7.727, 14.529], [6.089, 2.103, 6.008], [2.906, 4.525, 7.924], [1.657, 5.792, 10.02], [0.042, 10.028, 5.996], [4.94, 4.429, 12.988], [3.513, 1.016, 12.417], [6.75, 5.894, 5.267], [3.002, 5.564, 9.151], [4.624, 3.492, 16.63], [1.043, 8.726, 6.202], [5.496, 7.861, 9.806], [2.514, 9.02, 5.643], [9.442, 9.755, 8.329], [0.288, 1.683, 9.608], [4.476, 9.098, 7.547], [1.25, 2.014, 13.225], [7.927, 3.803, 6.581], [1.248, 10.041, 12.613], [8.487, 1.21, 6.778], [9.59, 4.128, 10.765], [1.612, 1.283, 10.556], [0.017, 8.71, 8.952], [0.428, 0.627, 15.4], [3.513, 2.834, 5.987], [1.137, 1.976, 14.843], [0.561, 8.751, 11.936], [0.571, 7.324, 5.542], [4.574, 1.642, 6.36], [4.758, 7.742, 8.381], [5.413, 8.084, 11.398], [9.548, 0.963, 10.321], [4.611, 2.044, 10.463], [10.434, 5.104, 11.81], [0.358, 5.767, 5.981], [0.16, 3.281, 9.867], [0.644, 9.113, 10.368], [5.62, 6.753, 7.443], [9.351, 6.058, 8.507], [2.581, 5.148, 12.387], [8.845, 5.033, 9.639], [4.083, 9.208, 5.966], [4.14, 5.077, 10.256], [1.334, 5.846, 11.607], [9.804, 0.37, 7.2], [9.668, 7.397, 9.32], [4.896, 7.964, 5.242], [0.142, 5.61, 7.602], [4.504, 1.344, 7.965], [6.104, 0.313, 10.111], [10.451, 3.01, 15.442], [0.369, 1.413, 7.905], [4.37, 0.25, 5.542], [3.08, 3.023, 16.96], [9.456, 5.36, 5.246], [1.314, 7.356, 12.188], [3.315, 7.041, 8.547], [1.926, 0.966, 12.116], [4.933, 0.654, 11.438], [8.207, 6.273, 7.393], [3.06, 4.377, 6.3], [7.349, 2.369, 6.989], [4.714, 1.773, 19.667], [9.865, 5.274, 24.702], [6.368, 8.081, 24.758], [8.208, 5.763, 20.219], [1.118, 9.232, 24.327], [9.867, 0.024, 24.703], [8.116, 3.982, 24.331], [5.068, 4.227, 19.384], [1.117, 7.762, 22.936], [1.115, 5.238, 22.744], [2.866, 5.274, 24.698], [9.958, 5.702, 18.748], [8.829, 7.906, 19.199], [2.867, 1.399, 23.228], [2.293, 6.236, 18.555], [8.119, 9.231, 24.331], [6.364, 2.832, 24.759], [6.366, 1.395, 23.233], [1.116, 3.982, 24.326], [8.114, 2.511, 22.945], [6.203, 1.593, 21.124], [2.868, 6.648, 23.228], [7.978, 1.908, 20.361], [4.625, 10.488, 22.746], [7.392, 5.775, 18.238], [2.868, 8.084, 24.753], [4.622, 5.239, 22.746], [4.617, 3.982, 24.328], [0.955, 0.043, 19.722], [8.049, 3.829, 19.879], [1.045, 5.977, 20.294], [8.117, 7.761, 22.942], [0.825, 8.128, 19.942], [4.638, 10.364, 19.226], [8.116, 5.235, 22.748], [6.535, 3.949, 17.796], [8.422, 4.147, 15.016], [0.06, 4.135, 17.609], [4.619, 7.763, 22.94], [9.864, 1.396, 23.231], [2.463, 6.826, 15.459], [9.916, 1.934, 21.075], [1.936, 4.163, 16.992], [6.482, 6.373, 21.059], [8.116, 10.486, 22.748], [9.538, 1.301, 16.646], [6.366, 5.272, 24.705], [8.622, 8.012, 15.405], [8.451, 3.188, 16.978], [7.65, 2.499, 14.281], [1.115, 10.488, 22.744], [8.868, 6.996, 17.285], [9.87, 8.084, 24.754], [4.672, 5.859, 20.481], [4.62, 9.232, 24.329], [1.114, 2.511, 22.937], [1.142, 2.064, 20.088], [0.026, 2.137, 18.215], [2.958, 1.486, 20.936], [4.427, 7.027, 17.046], [6.368, 6.646, 23.232], [4.617, 2.513, 22.939], [9.866, 6.647, 23.23], [6.367, 0.022, 24.707], [2.868, 0.025, 24.697], [6.665, 4.702, 15.755], [2.865, 2.834, 24.752], [6.53, 2.061, 18.643], [5.006, 8.684, 17.989], [2.841, 6.52, 21.12], [9.867, 2.834, 24.756], [7.765, 0.377, 16.344], [8.283, 1.144, 12.128], [8.719, 10.471, 19.943], [9.58, 5.412, 16.235], [6.001, 1.153, 12.584], [9.552, 8.466, 12.6], [7.639, 9.742, 13.95], [7.016, 8.34, 17.283], [1.097, 4.035, 19.708], [2.636, 2.204, 15.531], [5.266, 2.467, 14.203], [0.439, 7.616, 17.136], [3.093, 2.182, 18.354], [8.324, 5.982, 13.693], [6.96, 7.892, 12.002], [9.986, 9.385, 19.286], [8.05, 7.731, 13.507], [2.884, 8.963, 17.733], [5.303, 9.79, 16.014], [9.894, 9.92, 17.597], [4.725, 9.484, 11.733], [7.012, 9.38, 15.675], [4.731, 6.155, 14.982], [2.222, 7.361, 17.15], [2.839, 9.323, 20.629], [4.604, 6.851, 12.153], [9.824, 6.357, 21.187]]}, "structure_after_r2SCAN": {"cell_angstrom": [10.5, 10.5, 30.0], "elements": "Si Si Si O O O O O Si O O O O O O O O O Si O Si O O O Si O O O O O Si O Si O O Si Si O Si Si Si O O O Si O O O Si O O Si O Si Si O O O O O O O O Si O O O Si Si O Si Si Hf O O Hf Hf O Hf O O O O O O Hf O Hf O Hf Hf O O Hf Hf O O O O Hf O O Hf O O O O Hf Hf Hf O Hf O O O O O Hf O O O O O Hf O Hf Hf O Hf O O O Hf O Hf O O O O O Hf O O O Pr O O O O O O O O Pr O O O O W W O O O O W Pr W Pr O O", "tags": "10100011001001011011010010101011010110001111011001101101000110010101100012212221222112122222121212221112112111221111212111212122111122222121112111111111111111111111111111", "positions_angstrom": [[4.305, 5.316, 11.746], [5.356, 6.507, 5.861], [5.536, 1.588, 9.188], [4.18, 5.397, 5.7], [1.628, 4.806, 5.628], [1.114, 8.47, 7.795], [8.795, 3.66, 12.122], [4.479, 8.376, 19.072], [8.049, 5.33, 6.072], [6.78, 2.412, 8.525], [6.369, 8.051, 14.163], [6.089, 2.103, 6.008], [2.906, 4.525, 7.924], [1.724, 5.796, 10.032], [0.042, 10.028, 5.996], [5.119, 4.413, 12.788], [3.53, 1.144, 12.34], [6.75, 5.894, 5.267], [3.037, 5.566, 9.129], [4.403, 4.167, 16.04], [1.043, 8.726, 6.202], [5.496, 7.968, 9.754], [2.514, 9.02, 5.643], [9.442, 9.755, 8.329], [0.313, 1.75, 9.57], [4.476, 9.098, 7.547], [1.272, 2.376, 12.718], [7.927, 3.803, 6.581], [1.321, 10.255, 12.475], [8.487, 1.21, 6.778], [9.714, 4.3, 10.912], [1.73, 1.316, 10.305], [0.017, 8.71, 8.952], [0.294, 1.091, 14.769], [3.513, 2.834, 5.987], [1.074, 2.422, 14.321], [0.75, 8.911, 11.826], [0.571, 7.324, 5.542], [4.574, 1.642, 6.36], [4.758, 7.742, 8.381], [5.469, 8.239, 11.326], [9.593, 1.029, 10.304], [4.62, 2.127, 10.411], [10.601, 5.31, 11.878], [0.358, 5.767, 5.981], [0.155, 3.326, 10.005], [0.797, 9.175, 10.253], [5.62, 6.753, 7.443], [9.351, 6.058, 8.507], [2.78, 5.303, 12.361], [8.898, 5.072, 9.724], [4.083, 9.208, 5.966], [4.245, 5.109, 10.149], [1.519, 6.01, 11.622], [9.804, 0.37, 7.2], [9.678, 7.4, 9.327], [4.896, 7.964, 5.242], [0.142, 5.61, 7.602], [4.504, 1.344, 7.965], [6.147, 0.397, 10.146], [10.438, 3.523, 14.824], [0.369, 1.413, 7.905], [4.37, 0.25, 5.542], [2.886, 3.654, 16.388], [9.456, 5.36, 5.246], [1.542, 7.544, 12.125], [3.315, 7.041, 8.547], [1.993, 1.145, 11.893], [4.953, 0.781, 11.452], [8.207, 6.273, 7.393], [3.06, 4.377, 6.3], [7.349, 2.369, 6.989], [4.535, 2.346, 19.024], [9.702, 5.871, 23.976], [6.206, 8.678, 24.031], [8.032, 6.191, 19.663], [0.956, 9.829, 23.6], [9.704, 0.621, 23.977], [7.953, 4.579, 23.604], [4.96, 4.636, 18.788], [0.954, 8.36, 22.209], [0.953, 5.835, 22.018], [2.703, 5.872, 23.971], [9.768, 6.088, 18.173], [8.75, 8.417, 18.504], [2.704, 1.996, 22.501], [2.472, 6.573, 18.105], [7.956, 9.828, 23.604], [6.201, 3.429, 24.032], [6.203, 1.992, 22.506], [0.954, 4.58, 23.599], [7.952, 3.108, 22.218], [6.055, 2.066, 20.412], [2.705, 7.246, 22.501], [7.842, 2.278, 19.636], [4.463, 11.085, 22.019], [7.248, 6.233, 17.641], [2.705, 8.682, 24.027], [4.46, 5.836, 22.02], [4.455, 4.579, 23.602], [0.855, 0.495, 19.148], [7.819, 4.251, 19.211], [0.922, 6.466, 19.666], [7.955, 8.358, 22.215], [0.795, 8.558, 19.144], [4.318, 10.929, 18.491], [7.953, 5.832, 22.021], [6.572, 4.351, 17.269], [8.553, 4.359, 14.258], [-0.122, 4.527, 17.031], [4.457, 8.36, 22.213], [9.702, 1.993, 22.504], [2.593, 7.013, 14.838], [9.745, 2.408, 20.361], [1.744, 4.784, 16.364], [6.264, 6.89, 20.311], [7.954, 11.083, 22.022], [9.346, 1.712, 15.971], [6.204, 5.87, 23.978], [8.692, 8.319, 14.952], [8.48, 3.559, 16.587], [7.985, 2.378, 14.313], [0.953, 11.085, 22.017], [8.786, 7.328, 16.75], [9.707, 8.681, 24.027], [4.445, 6.42, 19.646], [4.458, 9.829, 23.602], [0.952, 3.108, 22.21], [1.008, 2.533, 19.383], [0.066, 2.514, 17.505], [2.82, 2.018, 20.282], [4.405, 7.367, 16.581], [6.206, 7.243, 22.505], [4.455, 3.11, 22.212], [9.704, 7.244, 22.503], [6.205, 0.619, 23.98], [2.706, 0.622, 23.97], [6.677, 4.664, 15.132], [2.702, 3.432, 24.025], [6.326, 2.444, 17.905], [4.735, 9.221, 17.337], [2.706, 7.099, 20.469], [9.705, 3.431, 24.029], [7.761, 0.497, 16.052], [8.253, 1.315, 12.053], [8.631, 11.033, 18.926], [9.327, 5.714, 15.62], [6.009, 1.36, 12.552], [9.706, 8.62, 12.345], [7.71, 10.028, 13.534], [6.728, 8.694, 16.708], [0.915, 4.512, 19.096], [2.527, 2.68, 15.063], [5.367, 2.617, 14.275], [0.462, 7.64, 16.493], [2.909, 2.819, 17.776], [8.23, 6.228, 13.199], [7.072, 8.224, 11.695], [9.976, 9.839, 18.526], [8.169, 7.997, 13.173], [2.72, 9.253, 16.828], [5.224, 10.476, 15.357], [10.106, 10.211, 16.831], [4.722, 9.592, 11.73], [6.843, 9.728, 15.178], [4.829, 6.311, 14.58], [2.245, 7.509, 16.517], [2.758, 9.874, 20.054], [4.82, 6.892, 12.063], [9.667, 6.942, 20.486]]}, "notes_on_the_results": {"known_limit": "Where our DFT code holds a lanthanide's 4f shell in the core, it uses pslibrary's PAW files with an added f projector. That projector was set by agreement with VASP, so a repeat in VASP isn't wholly independent. "}, "run_times": ["melt and quench of 2 cells with the learned potential PET-MAD, 64 runs (170 atoms): 2,576 to 5,684 s each on 4 vCPUs (AMD EPYC, Intel Xeon).", "r²SCAN relaxation in our DFT code, 128 runs (170 atoms): 158 to 1,750 s each on 16 vCPUs (AMD EPYC, Intel Xeon).", "HSE06 single point in our DFT code, 4 runs (170 atoms): 580 to 999 s each on 16 vCPUs (AMD EPYC, Intel Xeon)."]}